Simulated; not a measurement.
{"formula": "SrMn(AsO4)2", "space_group": "C2/m", "property": "altermagnetism and spin splitting", "method": {"name": "r²SCAN+U (U = 1.7 eV on Mn)", "program": "dft", "known_error": "Its classing of a given order agreed with a second analysis for all 137 antiferromagnets in our tests, so it is as sure as the calculated order and structure."}, "notes": ["These values belong to the calculated collinear order, which may well not be the real one, and another order would have others.", "In the calculated order, spins are opposed in half of the Mn–Mn pairs at 4.81 Å and in all at 5.35 Å. The real crystal's pattern can be another.", "The remaining notes are on the crystal's structure and ground state.", "In our tests on oxides, the gap in r²SCAN with a U missed measured ones by 0.5 eV on average, and was about as often too wide as too narrow.", "r²SCAN+U can choose the wrong magnetic order, or give one to a crystal that really has none."], "structure": {"cell": {"a": 8.001, "b": 5.353, "c": 7.369, "beta": 93.81}, "sites": [["Sr", "2a", 0, 0, 0], ["Mn", "2c", 0, 0, 0.5], ["As", "4i", 0.3694, 0, 0.7036], ["O", "4i", 0.2325, 0, 0.5203], ["O", "4i", 0.3058, 0, 0.9128], ["O", "8j", 0.0046, 0.2423, 0.3104]], "relaxed_in": "r²SCAN+U (U = 1.7 eV on Mn)", "starting_structure": "a calculated one from the Alexandria database"}, "values": {"is_altermagnet": false, "largest_spin_moment_within_a_sphere_μB": 2.57}, "ground_state": {"method": "r²SCAN+U", "program": "dft", "energy_above_hull_meV_per_atom": 32, "magnetic_order": "antiferromagnetic"}, "notes_on_the_results": {"notes": ["It isn't an altermagnet, since a translation takes one spin's atoms to the other's, which makes the two spins' bands the same at every k-point. None of the orders that were searched is one."]}}